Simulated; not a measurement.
{"formula": "SrRhAl3", "space_group": "P4/nmm", "property": "optical response and colour of a metal", "method": {"name": "r²SCAN", "program": "dft", "known_error": "In our tests on 21 metals, its reflectance near 633 nm missed the measured one by 4 percentage points in the median, but by 19 to 28 in copper, TiN and AuAl₂, and in an earlier test by 38 in VN."}, "notes": ["The spectrum is that of independent particles, without local fields or spin–orbit coupling. The free electrons' damping isn't calculated, but taken as 0.1 eV. The transitions between bands are smeared by 0.1 eV, and their lifetimes, which would smooth peaks and dips, are left out.", "A reflectance is a flat surface's at normal incidence, and the colour is that of its mirror reflection in daylight. They and ε are means over polarisations. The film is free-standing and has that mean ε, and the sunlight is AM1.5G. The sphere is far smaller than the wavelength, and a value for a range is a mean over photon energy.", "The lowest plasmon is taken as the first energy at which ε₁ rises through zero with an ε₂ under 2, or under 5 if that zero is sharp. The strongest peak of energy loss can lie far higher. Over 8 eV ε₁ often grazes zero, so the plasmon can be many eV wide, and another zero could have counted. Its energy hasn't been tested against measurement."], "structure": {"origin_choice": 2, "cell": {"a": 4.378, "c": 10.812}, "sites": [["Sr", "2c", 0.25, 0.25, 0.1316], ["Rh", "2c", 0.25, 0.25, 0.5028], ["Al", "2c", 0.25, 0.25, 0.7779], ["Al", "4f", 0.75, 0.25, 0.3702]], "relaxed_in": "r²SCAN", "starting_structure": "a calculated one from the Alexandria database"}, "values": {"unscreened_plasma_energy_of_free_electrons_eV": 3.11, "least_unscreened_plasma_energy_over_polarisations_eV": 2.38, "polarisation_of_plasmon_and_onset": "across c", "lowest_plasmon_eV": 14.19, "interband_onset_eV": null, "reflectance_percent": {"450 nm": 52, "550 nm": 57, "633 nm": 55, "650 nm": 55}, "permittivity_at_633_nm": {"ε1": -1.3, "ε2": 19}, "interband_ε2": {"0.5 eV": 18, "0.75 eV": 27, "1 eV": 34, "1.25 eV": 38, "1.5 eV": 25, "2 eV": 19, "3 eV": 9.1, "5 eV": 7.5}, "plasmonic_quality_−ε1/ε2_at_633_nm": 0.07, "colour_CIELAB": {"L*": 80, "a*": -5, "b*": 5, "C*": 7}, "sunlight_absorbed_by_an_opaque_piece_percent": 44, "daylight_through_a_10_nm_film_percent": 24, "width_of_hyperbolic_range_eV": 0.0, "absorption_of_a_small_sphere_in_water_um2_per_um3": {"400 to 700 nm": 20, "700 to 1350 nm": 4.9}, "mean_interband_ε2_from_800_to_2500_nm": 30}, "ground_state": {"method": "r²SCAN", "program": "dft", "energy_above_hull_meV_per_atom": 70, "magnetic_order": "none"}, "notes_on_the_results": {"notes": ["The free electrons' plasma energy is 3.11 eV (3.4 across c and 2.4 along c). The plasmon is given for light polarised across c, where the crystal conducts best. That polarisation's ε₁ first rises through zero at 0.63 eV, but with an ε₂ of 21 that is too damped to count as a plasmon. The lowest zero that is sharp, or has little loss, is the plasmon at 14.19 eV.", "Up to 8 eV, the mean ε₂ of the transitions between bands has local peaks of 37 at 1.2 eV and 8.9 at 4.0 eV. For light polarised across c, the ε₂ of the transitions between bands is already over 1 at 0.3 eV, the lowest energy that is looked at, so no onset is given. A clear window, in which it stays under 1 just above the plasmon, is looked for only where the plasmon lies under 5 eV.", "At 633 nm, by axis, ε is 2.1 + 19i across c and −8.1 + 20i along c. Depending on the polarisation, it reflects 51% across c and 63% along c, a contrast of 12 points.", "The absorption of a small sphere of it in water has no strong, clear peak between 0.5 and 5 eV, but rises to 66 μm² per μm³ by 5 eV. The sphere's plasmon needs ε₁ near −3.5 and a small ε₂.", "From 2.93 eV to 4.06 eV, ε₁ is negative for one polarisation and positive for another, and that is the widest of several such stretches. But to count as hyperbolic it has to be larger in size than ε₂ in both, and no such range is 0.05 eV wide. Within that stretch it comes nearest at 3.51 eV, where ε is −1.5 + 6.9i across c and 1.5 + 7.3i along c."]}, "run_times": {"this_property": ["r²SCAN single point with independent-particle optics (10 atoms, 294 k-points, 147-point k-mesh for the optics, 118 bands, k·p interpolation between the k-points): 50 s on 4 vCPUs (AMD EPYC)."]}}